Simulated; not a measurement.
{"formula": "Au2In3Sn", "space_group": "R3m", "property": "Mössbauer parameters", "of": {"nucleus": "197Au"}, "method": {"name": "r²SCAN", "program": "dft", "known_error": "Those of linear gold(I) were 11 to 38% too small, and those of square-planar gold(III) up to 1.9 mm/s off, most of all where the measured one is near zero."}, "notes": ["Spin–orbit coupling is left out, which can move the gradients at and beside Au, In and Sn. In our tests it moved some heavy elements' by next to nothing, and Bi's in Bi₂Se₃ by over half.", "The line was fitted to shifts from −1.47 to +2.45 mm/s, so one outside that range may be further off.", "The remaining notes are on the crystal's structure and ground state.", "r²SCAN puts grey tin, the reference for Sn, about 0.1 eV per atom too far below white tin, the metal (against the real difference in Mehl et al., arXiv:2010.07168). So a metal's formation energy can be about 0.1 eV too high for each Sn atom, as our fit to measured intermetallics also finds, with a wide scatter. That changes its energy above the hull only where elemental Sn is a competing phase."], "caution": "Some of these results are doubtful; see the notes after them.", "values": {"sites": {"Au1": {"isomer_shift_mm_per_s": null, "quadrupole_splitting_mm_per_s": 0.1, "Vzz_1e21_V_per_m2": 0.95, "asymmetry": 0, "Vzz_axis": "along c (along its bonds to In and Sn)"}, "Au2": {"isomer_shift_mm_per_s": null, "quadrupole_splitting_mm_per_s": 0.01}}}, "structure": {"cell": {"a": 4.669, "c": 22.994}, "sites": [["Au", "3a", 0, 0, 0], ["Au", "3a", 0, 0, 0.5006], ["In", "3a", 0, 0, 0.1233], ["In", "3a", 0, 0, 0.3757], ["In", "3a", 0, 0, 0.6271], ["Sn", "3a", 0, 0, 0.8757]], "relaxed_in": "r²SCAN", "starting_structure": "a calculated one, made by putting other elements into a structure from the Materials Project or the Crystallography Open Database and relaxing it with the learned potential PET-OMat"}, "ground_state": {"method": "r²SCAN", "program": "dft", "energy_above_hull_meV_per_atom": 6, "magnetic_order": "none"}, "notes_on_the_results": {"notes": ["The parameters are for atoms at rest. Velocities are for the γ ray of 77.3 keV. The splitting has the sign of eQVzz, for the ground level's tabulated quadrupole moment Q of +547 mb (Stone, IAEA, INDC(NDS)-0833, 2021). A site's number counts its element's sites in the structure's order.", "At Au1 the isomer shift comes out as +3.53 mm/s.", "At Au1, a coarser mesh of k-points changes the quadrupole splitting by 0.01 mm/s.", "At Au2 the isomer shift comes out as +3.29 mm/s.", "At Au2, a coarser mesh of k-points changes the quadrupole splitting by 0.01 mm/s.", "So its gradient, in 10²¹ V/m², isn't given as a value: Vzz = +0.093 along c (towards a neighbouring In) and η = 0.", "By Löwdin's projections in the DFT code, Au1's d orbitals hold 9.59 electrons, and dxy + dx²−y² − (dxz + dyz)/2 − dz² is +0.01, with z along the axis of Vzz; Au2's d orbitals hold 9.59 electrons, and dxy + dx²−y² − (dxz + dyz)/2 − dz² is −0.01, with z along the axis of Vzz. These counts move charge from anions to cations, so they compare only between sites with like neighbours, and to about 0.03 electron. A positive imbalance makes Vzz more positive, but uneven p orbitals, which aren't counted, often outweigh it.", "The isomer shift is against a source in Pt, from the density at the nucleus by a straight line that is fitted to the measured shifts of 12 sites. It misses those by nearly a fifth of their range, so the shift isn't given as a value."]}, "run_times": {"this_property": ["r²SCAN single point with electric field gradients (6 atoms, 2,916 k-points): 29 s on 4 vCPUs (Intel Xeon).", "r²SCAN single point with electric field gradients on a coarser k-mesh as a check (6 atoms, 1,372 k-points): 24 s on 4 vCPUs (Intel Xeon).", "r²SCAN single point (6 atoms, 784 k-points): 29 s on 4 vCPUs (AMD EPYC).", "Together these used 5.5 vCPU-minutes."]}}